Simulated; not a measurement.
{"what": "The least recoil energy that knocks MoBr₂ off a surface, as in sputtering and in the ion step of plasma atomic layer etching", "surface": "bare Mo(110), then modified (added Br: 6 in the cell, or 7.2 per nm²)", "kick": "It's given to the group MoBr₂, led by its Mo, with ligands that it shared with its neighbours, along the outward normal. All its atoms get the same velocity, whereas a real collision usually hits one. Of a recoil of the Mo alone, only 38% would be the motion of the group as a whole, so its threshold could be quite different.", "series": "Other records change the material, its ending, the modifier, its coverage, the kicked atoms or the angle.", "method": "Born–Oppenheimer molecular dynamics in plane-wave PAW DFT, with r²SCAN in VASP, a cutoff of 400 eV and no dipole correction. It has a shifted 2×2 mesh, Gaussian smearing of 0.2 eV, whose free energy it follows, and the PAW files Br and Mo.", "search": "The kicked atoms are given one common velocity, and the rest start still, at 0 K. Velocity Verlet moves them on VASP's forces, with no thermostat and a time step that keeps each move under about 0.1 Å. As bonds stretch, the electrons are solved again from spin-polarised starts, and a lower state is taken. A trial near the threshold then goes back to about where that state became the lower. The energy that it still gains is added to the outward motion of the kicked atoms and their ligands. A trial ends once the leading atom has turned back, or has come clear, with whatever it carries, by 2.5 Å more than the covalent radii's sum and at least 4 Å, or by 0.8 Å less once it's over the whole slab and pulled by under 0.2 eV/Å. One that does neither in 1.6 ps or 700 steps, or that nears the slab's next image, counts as not leaving. One that is clear counts as leaving if it has energy to spare. That is its kinetic energy along the normal, less the binding that remains and the numerical drift of the total energy, of which a hot molecule, or one with atoms that weren't kicked, is charged only its rise's share. The binding comes from the slab and the fragment calculated apart, each neutral and as it stands. Kicks are tried until one that takes it off and one that doesn't lie within 6%. That assumes that a stronger kick never does less, which can fail where the atom runs into others or can take them with it. Where that seemed likely, a weaker kick was tried too.", "limits": "This is one site and one direction, and counts only the first flight. What leaves is taken to be neutral, and the electrons stay in their lowest state that was found. Their total spin is free to change, which a real flight may be too quick for, and would then cost more. There are no vibrations, which would spread the threshold, and no spin–orbit coupling, which would lower it for a heavy open-shell atom. It isn't the ion energy at which sputtering begins, since an ion passes on only part of its energy, and that has to be turned outwards.", "check_against_measurements": "Three thresholds in r²SCAN were checked against electron-beam damage. A threshold's largest part is the energy to free an atom, which was checked by 24 elements' cohesive energies, without zero-point or spin–orbit terms. In r²SCAN those are a mean of 0.36 eV (6%) off, and the differences between elements 0.51 eV (25%), of which 94% have the right sign. The three thresholds meet the marks that were set beforehand, but those differences miss theirs, of 20%, so a comparison between elemental solids is rough. Mo's own cohesive energy is 5.70 eV, 16.5% under the measured one (Kittel, 2005). Its bonds to other elements weren't checked.", "slab": "Mo₆₀Br₆, over 84 Å². The slab was cut from the bulk crystal, with 5 atomic layers. The lowest 2 are held at the bulk's places. The modified layer is the lowest, in r²SCAN+rVV10 in our DFT code, of those that learned potentials proposed after 11,353 trial structures. A plasma leaves a layer that is less ordered, and often thicker. Its lattice is r²SCAN+rVV10's, from our DFT code. Its free atoms were relaxed in r²SCAN in VASP, to a largest force of 0.03 eV/Å.", "threshold_in_r²SCAN": {"eV": 9.39, "between_eV": [9.139, 9.642], "found": "as the middle of those two kicks, to within 2.7%", "the_Mo_leaves_just_above_it_as": "MoBr₂", "ratio_to_the_frozen_removal_energy": 0.99}, "the_kicked_atoms": {"about": "In r²SCAN, before the kick. Bonds are judged by distance, up to 1.25 times the covalent radii's sum, but none is counted between a compound's cations, and only one for an H on a non-metal. Bader's charges scatter by about 0.1 e between like atoms.", "kicked_mass_Da": 255.8, "depth_of_the_Mo_under_the_highest_atom_Å": 2.08, "bonds_to_the_rest_Å": {"Mo–Mo": [2.66, 2.69, 2.74, 2.74, 2.77, 2.8, 3.09, 3.14, 3.14, 3.16], "Br–Mo": [2.59, 2.61, 2.78, 2.84]}, "bonds_within_the_group_Å": {"Mo–Br": [2.69, 2.78]}, "Bader_charges_e": {"the_kicked_Mo": 0.24, "the_whole_group": -0.75, "mean_of_the_atoms_that_hold_it": {"Mo": 0.13}}}, "frozen_removal_energy": {"about": "The energy to take the kicked atoms far away with every atom frozen, theirs and the slab's, as single points on the r²SCAN structure. The slab and the free atoms are each neutral, and each the lowest that a few starting spins led to. The other methods start from r²SCAN's electronic states, and only rVV10 has long-range dispersion. Nothing relaxes, so it's more than a desorption energy.", "eV": {"r²SCAN": 9.48, "r²SCAN+rVV10": 10.33, "PBEsol": 11.02, "RPBE": 8.02}, "the_methods": "agree that it costs energy", "spread_eV": 3.0, "spread_%_of_r²SCAN's": 31.6, "moments_in_r²SCAN_μB": {"free MoBr₂": 4, "the slab that is left": 0.18}}, "trials_in_r²SCAN": [{"kick_eV": 9.139, "outcome": "the Mo turned back", "after_fs": 1276, "steps_calculated": 222, "highest_rise_of_the_group's_centre_Å": 4.1, "gained_by_changes_of_spin_state_eV": 0.03, "drift_of_the_total_energy_%_of_the_kick": -0.7}, {"kick_eV": 9.642, "outcome": "MoBr₂ leaves", "after_fs": 359, "steps_calculated": 70, "highest_rise_of_the_group's_centre_Å": 4.16, "kinetic_energy_along_the_normal_eV": 0.36, "binding_that_remains_eV": 0.13, "spare_eV": 0.24, "gained_by_changes_of_spin_state_eV": 0.04, "drift_of_the_total_energy_%_of_the_kick": -0.2}, {"kick_eV": 13.57, "outcome": "MoBr₂ leaves", "after_fs": 197, "steps_calculated": 57, "highest_rise_of_the_group's_centre_Å": 4.47, "kinetic_energy_along_the_normal_eV": 4.28, "binding_that_remains_eV": 0.13, "spare_eV": 4.16, "gained_by_changes_of_spin_state_eV": 0.01, "drift_of_the_total_energy_%_of_the_kick": -0.1}], "the_slowest_flight_that_left": {"about": "In r²SCAN, after the kick of 9.642 eV. The rise, the kinetic energy and the pull are along the normal, for the centre of mass of the kicked atoms with any ligands that hung on them, less any that have broken away. Their moment is that within the PAW spheres, which hold only part of it.", "columns": ["fs", "rise_Å", "kinetic_energy_eV", "the_cell's_potential_energy_eV", "pull_back_eV_per_Å", "moment_μB"], "rows": [[21.74, 0.57, 8.21, 1.38, 3.41, 0.0], [43.38, 1.07, 6.28, 2.99, 4.25, 0.0], [67.98, 1.57, 4.52, 4.45, 3.09, 2.44], [95.99, 2.04, 3.17, 5.85, 2.67, 2.9], [130.53, 2.52, 2.02, 7.09, 2.18, 3.13], [178.53, 3.02, 1.05, 8.02, 1.56, 3.32], [244.53, 3.51, 0.54, 8.06, 0.54, 3.3], [328.53, 4.0, 0.38, 8.18, 0.19, 3.42]], "hardest_pull_eV_per_Å": 4.4, "at_a_rise_of_Å": 1.16, "as_MoBr₂_comes_clear": {"angle_from_the_normal_deg": 10, "kinetic_energy_of_its_sideways_motion_eV": 0.01, "kinetic_energy_of_its_rotation_and_vibration_eV": 0.33, "kinetic_energy_of_the_slab_eV": 0.73, "largest_move_of_an_atom_of_the_slab_Å": 0.65}}, "tests_of_the_method": {"The frozen removal energy in r²SCAN on a shifted 4×4 mesh": {"eV": 9.48, "difference_eV": 0.0, "difference_%": 0.0}}, "structure": {"about": "In Å, with atoms counted from 0.", "cell": [[10.428, 0.0, 0.0], [-3.792, 8.044, 0.0], [0.0, 0.0, 25.0]], "symbols": ["Mo", "Mo", "Mo", "Mo", "Mo", "Mo", "Mo", "Mo", "Mo", "Mo", "Mo", "Mo", "Mo", "Mo", "Mo", "Mo", "Mo", "Mo", "Mo", "Mo", "Mo", "Mo", "Mo", "Mo", "Mo", "Mo", "Mo", "Mo", "Mo", "Mo", "Mo", "Mo", "Mo", "Mo", "Mo", "Mo", "Mo", "Mo", "Mo", "Mo", "Mo", "Mo", "Mo", "Mo", "Mo", "Mo", "Mo", "Mo", "Mo", "Mo", "Mo", "Mo", "Mo", "Mo", "Mo", "Mo", "Mo", "Mo", "Mo", "Mo", "Br", "Br", "Br", "Br", "Br", "Br"], "positions": [[-0.474, 4.692, 2.0], [0.0, 7.373, 2.0], [1.422, 0.67, 2.0], [1.896, 3.352, 2.0], [2.37, 6.033, 2.0], [4.266, 2.011, 2.0], [4.74, 4.692, 2.0], [5.214, 7.373, 2.0], [6.636, 0.67, 2.0], [7.11, 3.352, 2.0], [-2.844, 6.033, 2.0], [-0.948, 2.011, 2.0], [0.948, 5.362, 4.223], [5.214, 0.0, 4.223], [2.844, 1.341, 4.223], [3.318, 4.022, 4.223], [3.792, 6.703, 4.223], [5.688, 2.681, 4.223], [6.162, 5.362, 4.223], [0.0, 0.0, 4.223], [8.058, 1.341, 4.223], [-1.896, 4.022, 4.223], [-1.422, 6.703, 4.223], [0.474, 2.681, 4.223], [2.37, 6.028, 6.457], [6.636, 0.675, 6.431], [4.266, 2.006, 6.457], [4.74, 4.696, 6.431], [5.215, 7.37, 6.455], [7.111, 3.348, 6.455], [-2.844, 6.031, 6.441], [1.422, 0.678, 6.466], [-0.948, 2.009, 6.441], [-0.474, 4.7, 6.466], [-0.002, 7.37, 6.437], [1.894, 3.348, 6.437], [3.778, 6.734, 8.644], [8.057, 1.348, 8.687], [5.673, 2.712, 8.644], [6.161, 5.37, 8.687], [0.007, -0.008, 8.681], [-1.889, 4.014, 8.681], [-1.425, 6.704, 8.716], [2.85, 1.333, 8.677], [0.471, 2.683, 8.716], [0.954, 5.355, 8.677], [5.206, 0.003, 8.688], [3.31, 4.025, 8.688], [5.187, 7.37, 10.901], [-0.919, 1.962, 10.771], [7.083, 3.348, 10.901], [-2.815, 5.984, 10.772], [1.387, 0.731, 10.916], [-0.509, 4.753, 10.916], [0.02, 7.321, 10.779], [4.287, 2.034, 10.899], [1.916, 3.3, 10.779], [2.391, 6.056, 10.899], [6.602, 0.736, 10.739], [4.706, 4.758, 10.739], [6.896, 7.181, 12.975], [3.363, 7.615, 12.981], [1.445, 4.613, 12.976], [-1.635, 3.159, 12.975], [-0.451, 8.635, 12.976], [5.259, 3.593, 12.981]], "held_atoms": [0, 1, 2, 3, 4, 5, 6, 7, 8, 9, 10, 11, 12, 13, 14, 15, 16, 17, 18, 19, 20, 21, 22, 23], "kicked_atoms": [48, 60, 61], "direction_of_the_kick": [0, 0, 1], "moves_of_over_0.2_Å_by_the_end_of_the_trial_at_9.642_eV": {"Mo 48": [0.1, 0.34, 4.97], "Br 60": [0.22, -0.67, 3.95], "Br 61": [-0.31, 0.85, 3.4], "Br 62": [0.21, 0.32, 0.07], "Br 64": [-0.58, -0.27, 0.11]}}, "run_times": ["r²SCAN relaxation in VASP (66 atoms): 1,243 s on 32 vCPUs (Intel Xeon).", "single point in VASP (r²SCAN), 6 runs (63 to 66 atoms): 188 to 1,030 s each on 32 vCPUs (AMD EPYC, Intel Xeon).", "single points of a free atom or molecule in VASP, in several spin states (r²SCAN), 3 runs (3 atoms): 333 to 733 s each on 16 vCPUs (AMD EPYC, Intel Xeon).", "a leg of a r²SCAN trajectory in VASP, 13 runs (66 atoms): 1,445 to 5,599 s each on 32 vCPUs (AMD EPYC, Intel Xeon).", "single points in VASP (r²SCAN, r²SCAN+rVV10, PBEsol, RPBE), 2 runs (63 to 66 atoms): 258 to 539 s each on 32 vCPUs (AMD EPYC).", "single points of a free atom or molecule in VASP, in several spin states (r²SCAN, r²SCAN+rVV10, PBEsol, RPBE) (3 atoms): 240 s on 16 vCPUs (AMD EPYC).", "r²SCAN single point in VASP, with Bader's charges by critic2 (66 atoms): 323 s on 32 vCPUs (Intel Xeon)."]}